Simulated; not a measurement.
{"material": "CdS₀.₃₁₂₅Se₀.₆₈₇₅/GaSb on GaSb(110)", "family": "junctions between semiconductors of different families", "design": {"substrate": "GaSb", "face": "110", "first": "CdS0.3125Se0.6875", "second": "GaSb"}, "junction": "CdS₀.₃₁₂₅Se₀.₆₈₇₅/GaSb on GaSb(110)", "substrate": "GaSb", "face": "110", "method": "VASP. Each layer is strained to the substrate's lattice and relaxed in r²SCAN+rVV10. Its band edges are HSE06's, plus the shift that spin–orbit coupling gives the valence edge in r²SCAN. A superlattice of the two, relaxed in r²SCAN, lines them up. An alloy's conduction edge is the centre of its lowest unfolded valley. Its valence edge comes from the centre of its cell's three top levels, split again by the standard three-band formula, with its parents' calculated splitting under this strain and the cell's own strength of spin–orbit coupling.", "check_against_measurements": {"summary": "Against 14 measured junctions between families, the barrier for holes missed by 0.38 eV on average and by up to 0.75. Ten have germanium or its tin alloy as one side, six of them from one laboratory, and all ten steps came out too large in size. Only two join a III–V to a II–VI, and both came out about 0.2 eV too small. The other two, with silicon and copper chloride, came out 0.6 eV too small, and silicon-rich layers were left out of these rules after that was seen. Ten were measured on (001), where the offset depends on the interface's make-up, and all were calculated on (110). Barriers for electrons missed by 0.34 on average, their changes were no better than predicting none, and the gaps weren't scored.", "properties": {"barrier for holes": {"bar": "missed, with values 0.38 eV off on average against a bar of 0.34, though its error in a change is 0.17 where predicting no change has 0.49", "least_change_taken_as_resolved": "0.65 eV"}}, "failed": {"barrier for electrons": "an error in a change of 0.34 eV, against a bar of 0.17 and 0.33 for predicting no change"}}, "limits": "The atoms are at rest and the interfaces abrupt. Each layer is taken as coherent and uniform, whether or not it could be grown so. This method's gaps are mostly too small, by up to about 0.3 eV in cubic III–V compounds, 0.5 in cubic II–VI ones and 0.9 in ZnO, so it can close a narrow gap that is really open. Real interfaces between families mix and dope each other, which is left out. Against the centre of the top levels in cells of 256 atoms, in r²SCAN without spin–orbit coupling, an alloy's valence edge was mostly within 0.04 eV, but up to 0.12 too low in alloys of very unlike anions, whose highest, partly localised level lay up to 0.18 above it. The small cell also mixes the valleys, so the conduction edge can lie 0.3 eV above the cell's lowest level, and is then uncertain by about 0.1.", "definition": "A barrier is the step in energy that a carrier meets in passing from the first layer into the second, as the mean of the superlattice's two interfaces. For electrons it is the second layer's conduction edge less the first's, and for holes the first layer's valence edge less the second's.", "barriers_eV": {"HSE06": {"electrons": 0.692, "holes": -1.418}, "HSE06 with spin–orbit coupling": {"electrons": 0.692, "holes": -1.571}}, "alignment_as_calculated": "of type III (a broken gap), with electrons in the first layer and holes in the second, whose edges overlap by 0.10 eV (within the method's error of touching)", "first_layer": {"material": "CdS0.3125Se0.6875", "cell": "one special quasirandom structure of 32 atoms", "unstrained_a_by_Vegards_law_A": 6.037, "mean_strain_in_plane_percent": 1.19, "strain_along_growth_axis_percent": -1.29, "mean_tensile_stress_in_plane_GPa": 1.0, "mean_bond_lengths_A": {"Cd–S": 2.564, "Cd–Se": 2.652}, "band_gap_eV": {"HSE06": 1.541, "HSE06 with spin–orbit coupling": 1.473}, "HSE06_valleys_above_conduction_edge_eV": {"Γ": [0.0], "L": [1.82, 1.82, 1.97, 1.97], "X": [2.46, 2.47, 2.45], "Δ": [2.57, 2.57, 2.55]}, "splitting_of_top_two_valence_bands_from_its_parents_under_this_strain_eV": 0.076, "small_cells_own_highest_level_above_the_valence_edge_eV": 0.01, "structure_before_relaxing": {"cell_A": [[8.639, 0.0, 0.0], [0.0, 12.218, 0.0], [0.0, 0.0, 8.477]], "symbols": ["Cd", "S", "Cd", "S", "Cd", "Se", "Cd", "Se", "Cd", "Se", "Cd", "Se", "Cd", "Se", "Cd", "Se", "Cd", "Se", "Cd", "S", "Cd", "Se", "Cd", "S", "Cd", "S", "Cd", "Se", "Cd", "Se", "Cd", "Se"], "positions_A": [[0.0, 0.0, 1.06], [0.0, 1.527, 3.179], [2.16, 3.054, 3.179], [2.16, 4.582, 1.06], [0.0, 0.0, 5.298], [0.0, 1.527, 7.417], [2.16, 3.054, 7.417], [2.16, 4.582, 5.298], [0.0, 6.109, 1.06], [0.0, 7.636, 3.179], [2.16, 9.164, 3.179], [2.16, 10.691, 1.06], [0.0, 6.109, 5.298], [0.0, 7.636, 7.417], [2.16, 9.164, 7.417], [2.16, 10.691, 5.298], [4.32, 0.0, 1.06], [4.32, 1.527, 3.179], [6.48, 3.054, 3.179], [6.48, 4.582, 1.06], [4.32, 0.0, 5.298], [4.32, 1.527, 7.417], [6.48, 3.054, 7.417], [6.48, 4.582, 5.298], [4.32, 6.109, 1.06], [4.32, 7.636, 3.179], [6.48, 9.164, 3.179], [6.48, 10.691, 1.06], [4.32, 6.109, 5.298], [4.32, 7.636, 7.417], [6.48, 9.164, 7.417], [6.48, 10.691, 5.298]]}, "structure_after_relaxing": {"cell_A": [[8.639, 0.0, 0.0], [0.0, 12.218, 0.0], [0.0, 0.0, 8.428]], "symbols": ["Cd", "S", "Cd", "S", "Cd", "Se", "Cd", "Se", "Cd", "Se", "Cd", "Se", "Cd", "Se", "Cd", "Se", "Cd", "Se", "Cd", "S", "Cd", "Se", "Cd", "S", "Cd", "S", "Cd", "Se", "Cd", "Se", "Cd", "Se"], "positions_A": [[-0.005, 0.047, 1.116], [-0.015, 1.598, 3.152], [2.098, 3.041, 3.105], [2.165, 4.603, 1.079], [0.0, 0.061, 5.202], [-0.014, 1.594, 7.381], [2.162, 3.113, 7.434], [2.166, 4.602, 5.246], [-0.001, 5.98, 1.06], [-0.007, 7.609, 3.146], [2.227, 9.057, 3.161], [2.152, 10.703, 1.077], [-0.062, 6.036, 5.263], [-0.007, 7.596, 7.391], [2.158, 9.129, 7.372], [2.152, 10.706, 5.243], [4.323, 0.002, 1.055], [4.331, 1.608, 3.153], [6.538, 3.095, 3.156], [6.475, 4.598, 1.077], [4.318, 0.015, 5.264], [4.334, 1.602, 7.381], [6.477, 3.168, 7.378], [6.474, 4.588, 5.244], [4.322, 6.019, 1.114], [4.329, 7.587, 3.145], [6.415, 9.071, 3.154], [6.487, 10.707, 1.077], [4.382, 6.075, 5.206], [4.328, 7.589, 7.388], [6.482, 9.143, 7.378], [6.487, 10.708, 5.243]]}}, "second_layer": {"material": "GaSb", "cell": "four atoms", "unstrained_a_by_Vegards_law_A": 6.109, "mean_strain_in_plane_percent": 0.0, "strain_along_growth_axis_percent": 0.0, "mean_tensile_stress_in_plane_GPa": -0.1, "mean_bond_lengths_A": {"Ga–Sb": 2.645}, "band_gap_eV": {"HSE06": 0.815, "HSE06 with spin–orbit coupling": 0.593}, "HSE06_valleys_above_conduction_edge_eV": {"Γ": [-0.0], "L": [0.19, 0.19, 0.19, 0.19], "Δ": [0.55, 0.55, 0.55], "X": [0.6, 0.6, 0.6]}, "r2SCAN_splitting_of_top_two_valence_bands_eV": 0.0, "structure_before_relaxing": {"cell_A": [[4.32, 0.0, 0.0], [0.0, 6.109, 0.0], [0.0, 0.0, 4.32]], "symbols": ["Ga", "Sb", "Ga", "Sb"], "positions_A": [[0.0, 0.0, 1.08], [0.0, 1.527, 3.24], [2.16, 3.054, 3.24], [2.16, 4.582, 1.08]]}, "structure_after_relaxing": {"cell_A": [[4.32, 0.0, 0.0], [0.0, 6.109, 0.0], [0.0, 0.0, 4.32]], "symbols": ["Ga", "Sb", "Ga", "Sb"], "positions_A": [[0.0, 0.0, 1.08], [0.0, 1.527, 3.24], [2.16, 3.054, 3.24], [2.16, 4.582, 1.08]]}}, "superlattice_before_relaxing": {"cell_A": [[8.639, 0.0, 0.0], [0.0, 12.218, 0.0], [0.0, 0.0, 34.134]], "symbols": ["Cd", "S", "Cd", "S", "Cd", "Se", "Cd", "Se", "Cd", "Se", "Cd", "Se", "Cd", "Se", "Cd", "Se", "Cd", "Se", "Cd", "S", "Cd", "Se", "Cd", "S", "Cd", "S", "Cd", "Se", "Cd", "Se", "Cd", "Se", "Cd", "S", "Cd", "S", "Cd", "Se", "Cd", "Se", "Cd", "Se", "Cd", "Se", "Cd", "Se", "Cd", "Se", "Cd", "Se", "Cd", "S", "Cd", "Se", "Cd", "S", "Cd", "S", "Cd", "Se", "Cd", "Se", "Cd", "Se", "Ga", "Sb", "Ga", "Sb", "Ga", "Sb", "Ga", "Sb", "Ga", "Sb", "Ga", "Sb", "Ga", "Sb", "Ga", "Sb", "Ga", "Sb", "Ga", "Sb", "Ga", "Sb", "Ga", "Sb", "Ga", "Sb", "Ga", "Sb", "Ga", "Sb", "Ga", "Sb", "Ga", "Sb", "Ga", "Sb", "Ga", "Sb", "Ga", "Sb", "Ga", "Sb", "Ga", "Sb", "Ga", "Sb", "Ga", "Sb", "Ga", "Sb", "Ga", "Sb", "Ga", "Sb", "Ga", "Sb", "Ga", "Sb", "Ga", "Sb", "Ga", "Sb", "Ga", "Sb"], "positions_A": [[8.634, 0.047, 1.116], [8.625, 1.598, 3.152], [2.098, 3.041, 3.105], [2.165, 4.603, 1.079], [0.0, 0.061, 5.202], [8.625, 1.594, 7.381], [2.162, 3.113, 7.434], [2.166, 4.602, 5.246], [8.639, 5.98, 1.06], [8.633, 7.609, 3.146], [2.227, 9.057, 3.161], [2.152, 10.703, 1.077], [8.577, 6.036, 5.263], [8.632, 7.596, 7.391], [2.158, 9.129, 7.372], [2.152, 10.706, 5.243], [4.323, 0.002, 1.055], [4.331, 1.608, 3.153], [6.538, 3.095, 3.156], [6.475, 4.598, 1.077], [4.318, 0.015, 5.264], [4.334, 1.602, 7.381], [6.477, 3.168, 7.378], [6.474, 4.588, 5.244], [4.322, 6.019, 1.114], [4.329, 7.587, 3.145], [6.415, 9.071, 3.154], [6.487, 10.707, 1.077], [4.382, 6.075, 5.206], [4.328, 7.589, 7.388], [6.482, 9.143, 7.378], [6.487, 10.708, 5.243], [8.634, 0.047, 9.544], [8.625, 1.598, 11.579], [2.098, 3.041, 11.533], [2.165, 4.603, 9.507], [0.0, 0.061, 13.63], [8.625, 1.594, 15.809], [2.162, 3.113, 15.862], [2.166, 4.602, 13.674], [8.639, 5.98, 9.488], [8.633, 7.609, 11.573], [2.227, 9.057, 11.589], [2.152, 10.703, 9.505], [8.577, 6.036, 13.691], [8.632, 7.596, 15.818], [2.158, 9.129, 15.8], [2.152, 10.706, 13.671], [4.323, 0.002, 9.483], [4.331, 1.608, 11.58], [6.538, 3.095, 11.583], [6.475, 4.598, 9.504], [4.318, 0.015, 13.692], [4.334, 1.602, 15.809], [6.477, 3.168, 15.806], [6.474, 4.588, 13.672], [4.322, 6.019, 9.542], [4.329, 7.587, 11.573], [6.415, 9.071, 11.582], [6.487, 10.707, 9.504], [4.382, 6.075, 13.634], [4.328, 7.589, 15.816], [6.482, 9.143, 15.806], [6.487, 10.708, 13.671], [0.0, -0.0, 17.935], [0.0, 1.527, 20.095], [2.16, 3.054, 20.095], [2.16, 4.582, 17.935], [0.0, -0.0, 22.255], [0.0, 1.527, 24.415], [2.16, 3.054, 24.415], [2.16, 4.582, 22.255], [0.0, -0.0, 26.575], [0.0, 1.527, 28.735], [2.16, 3.054, 28.735], [2.16, 4.582, 26.575], [0.0, -0.0, 30.895], [0.0, 1.527, 33.054], [2.16, 3.054, 33.054], [2.16, 4.582, 30.895], [0.0, 6.109, 17.935], [0.0, 7.636, 20.095], [2.16, 9.164, 20.095], [2.16, 10.691, 17.935], [0.0, 6.109, 22.255], [0.0, 7.636, 24.415], [2.16, 9.164, 24.415], [2.16, 10.691, 22.255], [0.0, 6.109, 26.575], [0.0, 7.636, 28.735], [2.16, 9.164, 28.735], [2.16, 10.691, 26.575], [0.0, 6.109, 30.895], [0.0, 7.636, 33.054], [2.16, 9.164, 33.054], [2.16, 10.691, 30.895], [4.32, -0.0, 17.935], [4.32, 1.527, 20.095], [6.48, 3.054, 20.095], [6.48, 4.582, 17.935], [4.32, -0.0, 22.255], [4.32, 1.527, 24.415], [6.48, 3.054, 24.415], [6.48, 4.582, 22.255], [4.32, -0.0, 26.575], [4.32, 1.527, 28.735], [6.48, 3.054, 28.735], [6.48, 4.582, 26.575], [4.32, -0.0, 30.895], [4.32, 1.527, 33.054], [6.48, 3.054, 33.054], [6.48, 4.582, 30.895], [4.32, 6.109, 17.935], [4.32, 7.636, 20.095], [6.48, 9.164, 20.095], [6.48, 10.691, 17.935], [4.32, 6.109, 22.255], [4.32, 7.636, 24.415], [6.48, 9.164, 24.415], [6.48, 10.691, 22.255], [4.32, 6.109, 26.575], [4.32, 7.636, 28.735], [6.48, 9.164, 28.735], [6.48, 10.691, 26.575], [4.32, 6.109, 30.895], [4.32, 7.636, 33.054], [6.48, 9.164, 33.054], [6.48, 10.691, 30.895]]}, "superlattice_after_relaxing": {"cell_A": [[8.639, 0.0, 0.0], [0.0, 12.218, 0.0], [0.0, 0.0, 34.134]], "symbols": ["Cd", "S", "Cd", "S", "Cd", "Se", "Cd", "Se", "Cd", "Se", "Cd", "Se", "Cd", "Se", "Cd", "Se", "Cd", "Se", "Cd", "S", "Cd", "Se", "Cd", "S", "Cd", "S", "Cd", "Se", "Cd", "Se", "Cd", "Se", "Cd", "S", "Cd", "S", "Cd", "Se", "Cd", "Se", "Cd", "Se", "Cd", "Se", "Cd", "Se", "Cd", "Se", "Cd", "Se", "Cd", "S", "Cd", "Se", "Cd", "S", "Cd", "S", "Cd", "Se", "Cd", "Se", "Cd", "Se", "Ga", "Sb", "Ga", "Sb", "Ga", "Sb", "Ga", "Sb", "Ga", "Sb", "Ga", "Sb", "Ga", "Sb", "Ga", "Sb", "Ga", "Sb", "Ga", "Sb", "Ga", "Sb", "Ga", "Sb", "Ga", "Sb", "Ga", "Sb", "Ga", "Sb", "Ga", "Sb", "Ga", "Sb", "Ga", "Sb", "Ga", "Sb", "Ga", "Sb", "Ga", "Sb", "Ga", "Sb", "Ga", "Sb", "Ga", "Sb", "Ga", "Sb", "Ga", "Sb", "Ga", "Sb", "Ga", "Sb", "Ga", "Sb", "Ga", "Sb", "Ga", "Sb", "Ga", "Sb"], "positions_A": [[8.637, -0.066, 1.067], [8.624, 1.397, 3.181], [2.101, 2.826, 3.04], [2.163, 4.422, 0.992], [0.0, -0.157, 5.216], [8.626, 1.377, 7.385], [2.162, 2.9, 7.381], [2.165, 4.385, 5.19], [8.638, 5.883, 0.934], [8.629, 7.372, 3.143], [2.223, 8.812, 3.121], [2.153, 10.527, 1.055], [8.578, 5.821, 5.272], [8.632, 7.386, 7.392], [2.157, 8.921, 7.327], [2.152, 10.487, 5.189], [4.319, -0.111, 0.983], [4.332, 1.398, 3.169], [6.536, 2.882, 3.115], [6.476, 4.42, 1.016], [4.318, -0.201, 5.277], [4.333, 1.383, 7.391], [6.477, 2.948, 7.341], [6.475, 4.372, 5.209], [4.322, 5.923, 1.014], [4.331, 7.362, 3.158], [6.417, 8.837, 3.104], [6.485, 10.533, 1.035], [4.383, 5.855, 5.217], [4.327, 7.38, 7.385], [6.482, 8.935, 7.332], [6.486, 10.49, 5.187], [8.636, -0.173, 9.547], [8.625, 1.384, 11.578], [2.098, 2.83, 11.481], [2.164, 4.388, 9.46], [-0.001, -0.181, 13.612], [8.625, 1.385, 15.801], [2.158, 2.958, 15.868], [2.164, 4.383, 13.627], [8.64, 5.774, 9.498], [8.633, 7.377, 11.603], [2.227, 8.825, 11.541], [2.153, 10.484, 9.47], [8.579, 5.817, 13.744], [8.632, 7.476, 15.843], [2.161, 9.064, 15.856], [2.153, 10.485, 13.609], [4.322, -0.209, 9.504], [4.33, 1.394, 11.606], [6.537, 2.88, 11.528], [6.476, 4.387, 9.462], [4.319, -0.222, 13.71], [4.334, 1.394, 15.843], [6.481, 3.019, 15.792], [6.476, 4.377, 13.612], [4.321, 5.804, 9.535], [4.329, 7.358, 11.578], [6.416, 8.839, 11.534], [6.485, 10.489, 9.469], [4.38, 5.85, 13.654], [4.329, 7.469, 15.804], [6.479, 9.08, 15.87], [6.486, 10.485, 13.613], [-0.002, 0.144, 17.957], [0.003, 1.747, 20.076], [2.162, 3.278, 20.148], [2.16, 4.747, 17.972], [0.0, 0.212, 22.243], [0.0, 1.741, 24.411], [2.161, 3.268, 24.461], [2.16, 4.795, 22.303], [-0.0, 0.211, 26.57], [-0.0, 1.732, 28.735], [2.16, 3.257, 28.79], [2.16, 4.79, 26.624], [-0.001, 0.23, 30.908], [0.002, 1.715, 33.084], [2.161, 3.227, 33.092], [2.159, 4.799, 30.947], [-0.002, 6.244, 17.99], [0.002, 7.861, 20.088], [2.16, 9.393, 20.139], [2.161, 10.859, 17.958], [0.001, 6.32, 22.244], [-0.0, 7.844, 24.41], [2.16, 9.37, 24.457], [2.16, 10.902, 22.302], [0.0, 6.317, 26.566], [-0.0, 7.855, 28.714], [2.16, 9.382, 28.784], [2.16, 10.902, 26.613], [-0.001, 6.326, 30.854], [0.001, 7.77, 33.039], [2.157, 9.281, 33.049], [2.161, 10.912, 30.954], [4.322, 0.143, 17.98], [4.318, 1.747, 20.09], [6.479, 3.271, 20.135], [6.48, 4.743, 17.956], [4.32, 0.21, 22.249], [4.32, 1.741, 24.411], [6.48, 3.27, 24.457], [6.48, 4.794, 22.292], [4.32, 0.209, 26.564], [4.32, 1.733, 28.722], [6.479, 3.259, 28.795], [6.48, 4.79, 26.624], [4.32, 0.23, 30.887], [4.318, 1.717, 33.053], [6.478, 3.223, 33.111], [6.48, 4.797, 30.958], [4.322, 6.246, 17.968], [4.319, 7.86, 20.076], [6.481, 9.387, 20.148], [6.479, 10.86, 17.976], [4.32, 6.322, 22.239], [4.321, 7.844, 24.411], [6.48, 9.371, 24.459], [6.48, 10.903, 22.305], [4.32, 6.319, 26.573], [4.32, 7.853, 28.729], [6.48, 9.382, 28.782], [6.48, 10.902, 26.613], [4.32, 6.325, 30.879], [4.318, 7.77, 33.071], [6.481, 9.275, 33.04], [6.479, 10.911, 30.95]]}, "run_times": ["r²SCAN+rVV10 relaxation of a strained layer in VASP, 2 runs (4 to 32 atoms): 118 to 1,641 s each on 16 vCPUs (AMD EPYC).", "r²SCAN and HSE06 levels of a strained layer in VASP, 2 runs (4 to 32 atoms): 167 to 1,900 s each on 16 vCPUs (AMD EPYC, Intel Xeon).", "r²SCAN levels of a strained layer, without and with spin–orbit coupling, in VASP, 2 runs (4 to 32 atoms): 142 to 875 s each on 16 vCPUs (AMD EPYC).", "r²SCAN relaxation of the superlattice in VASP, 2 runs (128 atoms): 4,587 to 5,172 s each on 60 vCPUs (AMD EPYC)."]}